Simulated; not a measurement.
{"fragment": "cyclo[C(CH2CH3)(SiH)CHCHCHCH]", "formula": "SiC7H10", "face": "δ-Ni₂Si(100)", "about": "Part of a network of reactions for the thermal atomic layer deposition of Ni2Si on itself. The slab was cut from the crystal at rev-vdW-DF2's lattice (a = 5.016, b = 3.715, c = 7.040 Å), and is 6.9 Å thick, with its lowest 44% of atoms held and Ni outermost. In rev-vdW-DF2 it had the lowest surface energy, by only 1 to 3%, of 57 endings of 9 low-index faces that aren't polar, each in its smallest cell, at chemical potentials midway between those of the film's equilibria with its two neighbouring solids. In rev-vdW-DF2's tests of this slab with Cl, CO and an adatom, a finer k-mesh than the energies' moved an energy of adsorption by up to 0.007 eV (0.5%), a wider cell (where the site was the same) by 0.009 eV (0.7%), and more held layers by 0.07 eV (5.0%), where the percentages are of those energies' mean size. The film is taken to be this form of the crystal, though it may grow in another, or be amorphous.", "method": "Plane-wave PAW DFT. rev-vdW-DF2 made the structures and vibrations, from starts that learned potentials proposed, and r²SCAN+rVV10, optB88-vdW and RPBE are single points on those structures. optB88-vdW is close kin to rev-vdW-DF2, so their agreement shows little, and RPBE has no dispersion, so it binds large fragments too weakly. A star marks what is adsorbed. Each fragment is alone in its cell on a clean face, where a film that grows is crowded and rough. Energies are electronic, with no zero-point energy unless they say so. The slab is Ni48Si24, with its lowest 32 atoms held, in a cell of 1.05 nm² by 25 Å, with a dipole correction. Its k-mesh is 2×2 shifted for structures and 3×3 for energies, which are extrapolated from a Gaussian smearing of 0.2 eV. Each energy had a search for lower electronic states. rev-vdW-DF2's also tested for a magnet, and the other methods have spin only where it found one. Free molecules and solids were relaxed in rev-vdW-DF2 too, in cells and meshes of their own, and each method has one cutoff for them and the slab. Atoms count as bonded within 1.22 times the sum of their covalent radii plus 0.1 Å, and hollows of different stacking aren't told apart. Wavenumbers are with the slab held still, so by the reduced mass the stretch of a bond to one of its atoms is too low, by up to about half where that atom is much the lighter.", "search": "The learned potential PET-MAD relaxed 112 starts, which were made by docking it at random sites. It then tried 96 changes to the lowest. Another learned potential relaxed 144 more starts. DFT relaxed 5 of the proposed structures.", "known_errors": ["Against 9 binding energies of H, O and small molecules on Ru, Rh and Ir, derived from measurements, the mean absolute error was 0.33 eV (29% of the mean size) in rev-vdW-DF2, 0.49 (43%) in r²SCAN+rVV10, 0.33 (29%) in optB88-vdW and 0.29 (25%) in RPBE. In rev-vdW-DF2, all of them were too strong. RPBE's error is mostly that of NH₃ and two alkanes, which it binds too weakly or not at all. In rev-vdW-DF2, 7 differences between them of over 0.2 eV (0.61 on average) were 25% off, and 100% had the right sign. So rev-vdW-DF2 missed our pass mark (0.2 eV and 25%, with differences under 50% off and 85% right in sign). Trends between faces are barely tested. No measured case had a halogen, a precursor or a large ligand, or was on Mo or a compound.", "A random 75 early fragments were searched again, about three times as hard and from another seed. In rev-vdW-DF2 that found a state over 0.1 eV lower (3% of a mean formation energy) in 6 of them, by at most 0.8 eV. The larger ones among them had had about 50 to 65 starts on PET-MAD, where later ones have 112."], "first_starts_that_became_something_else_on_PET-MAD": {"[CH3][CH2][C]12[CH][CH][CH][CH]1[SiH]2*": 30, "cyclo[C(CH2CH3)CH(SiH)CHCHCH]*": 8, "cyclo[C(CH2CH3)(Si)CHCHCHCH]* + H*": 5, "(EtCp)* + SiH*": 3, "others": 6}, "formation_energy_eV": {"reaction": "7 CH4(g) + SiH4(g) → cyclo[C(CH2CH3)(SiH)CHCHCHCH]* + 11 H2(g)", "rev-vdW-DF2": 4.52, "r²SCAN+rVV10": 5.13, "optB88-vdW": 4.81, "RPBE": 7.13, "range": "2.61 eV, 48% of their mean size (0.61 eV without RPBE)", "signs": "agree"}, "in_rev-vdW-DF2": {"bonded": "Si to 3 Ni and 3 Si; H to 1 Ni; C to 1 Ni (×4)", "bonds_to_the_slab_Å": {"Si9–Ni(s)": [2.28, 2.29, 2.42], "Si9–Si(s)": [2.61, 2.63, 2.77], "H10–Ni(s)": [1.57], "C11–Ni(s)": [2.1], "C13–Ni(s)": [2.1], "C15–Ni(s)": [2.1], "C17–Ni(s)": [2.09]}, "own_bonds_Å": {"C1–C5": 1.53, "C5–C8": 1.56, "C8–Si9": 1.97, "Si9–H10": 1.79, "C8–C11": 1.53, "C11–C13": 1.42, "C13–C15": 1.48, "C8–C17": 1.53, "C15–C17": 1.42}, "bader_charge_e": -0.0, "bader_charges_e": {"C1": 0.02, "C5": 0.05, "C8": -0.54, "Si9": 1.14, "C11": -0.14, "C13": -0.11, "C15": -0.11, "C17": -0.14}, "work_function_eV": {"clean": 4.95, "with_it": 4.1}, "d_band_centre_of_the_bonded_atoms_when_clean_eV": -1.52, "largest_move_of_a_slab_atom_Å": 0.43, "wavenumbers_cm-1": "81 95 129 139 156 202 222 243 272 297 337 379 425 442 479 559 584 722 728 734 742 749 775 839 876 879 918 958 978 1023 1041 1059 1077 1123 1223 1256 1294 1303 1326 1369 1379 1426 1439 1449 1586 2907 2925 2946 2991 3011 3061 3072 3084 3094", "poses_and_their_eV_above_it_on_the_structures_mesh": [["Si to 3 Ni and 3 Si; H to 1 Ni; C to 1 Ni (×4)", 0.0], ["Si to 3 Ni and 3 Si; H to 1 Ni; C to 1 Ni (×4)", 0.04], ["Si to 2 Ni and 1 Si; C to 1 Ni (×4)", 0.08], ["Si to 2 Ni and 1 Si; H to 1 Ni; C to 1 Ni (×4)", 0.44]], "structure_Å": "C1 0.00 0.00 3.55; H2 -0.57 -0.60 2.82; H3 1.05 -0.33 3.48; H4 -0.37 -0.26 4.55; C5 -0.15 1.50 3.29; H6 -1.22 1.78 3.39; H7 0.39 2.07 4.07; C8 0.35 1.99 1.91; Si9 -0.59 0.97 0.51; H10 -2.24 1.15 1.21; C11 0.12 3.50 1.83; H12 -0.80 3.92 2.23; C13 1.37 4.17 1.91; H14 1.52 5.17 2.33; C15 2.45 3.16 1.91; H16 3.43 3.38 2.34; C17 1.88 1.87 1.83; H18 2.36 0.98 2.23; Ni(s) -0.74 0.97 -1.90; Si(s) -2.32 -0.81 -0.71; Si(s) -1.19 3.21 -0.74; Si(s) 1.66 0.53 -0.73; Ni(s) -2.68 1.47 -0.26; Ni(s) -0.06 -1.00 -0.49; Ni(s) 0.43 4.63 0.09; Ni(s) 2.97 2.23 0.09"}, "run_times": ["a search for a fragment's poses with the learned potential PET-MAD (90 atoms): 1,022 s on 16 vCPUs (AMD EPYC).", "relaxations with a learned potential, and not DFT (90 atoms): 19 s on one shared H100.", "rev-vdW-DF2 relaxation of a slab, 6 runs (72 to 90 atoms): 23 to 191 s each on 16 vCPUs (AMD EPYC, Intel Xeon).", "rev-vdW-DF2 single point on a slab, with a search for lower electronic states, 3 runs (72 to 90 atoms): 17 to 248 s each on 16 vCPUs (AMD EPYC).", "r²SCAN+rVV10 single point on a slab, with a search for lower electronic states, 2 runs (72 to 90 atoms): 100 to 142 s each on 16 vCPUs (AMD EPYC).", "optB88-vdW single point on a slab, with a search for lower electronic states, 2 runs (72 to 90 atoms): 37 to 59 s each on 16 vCPUs (AMD EPYC).", "RPBE single point on a slab, with a search for lower electronic states, 2 runs (72 to 90 atoms): 30 to 41 s each on 16 vCPUs (AMD EPYC).", "rev-vdW-DF2 force constants of an adsorbate by finite differences in the DFT code, 3 runs (90 atoms): 544 to 586 s each on 16 vCPUs (AMD EPYC)."]}